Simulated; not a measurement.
{"formula": "Sr5MnS6", "space_group": "C2/m", "property": "lattice thermal conductivity", "of": {"temperature_K": 600}, "method": {"name": "the phonons' Boltzmann equation with three-phonon, four-phonon and isotope scattering but none by spins, and wave-like tunnelling between branches, on forces from r²SCAN+rVV10", "program": "The DFT code, phono3py 4.13 and FourPhonon 1.3, with our own scripts for the force constants", "known_error": "In our tests near 300 K, some in PBEsol, crystals that were too anharmonic for this method or had imaginary modes came out at 0.3 to 4 times the measured value."}, "notes": ["The crystal is taken as perfectly ordered, and any mixing of its elements on one kind of site, as in a solid solution, would usually lower the conductivity, and greatly if their masses differ widely.", "The forces are those of the antiferromagnetic state that was calculated, at 0 K. Heat that the spins carry is left out, and so is their scattering of phonons. That scattering would lower the lattice's part, above all where the spins are disordered. In our test at 300 K, MnF₂, MnO and MnTe, and NiO and Fe₂O₃ with a U, came out at 0.7 to 1.4 times their measured conductivities, but Cr₂O₃ at 3.4 times.", "An element's sites are numbered in the order in which the structure lists them.", "Wavevectors q are in the reciprocal axes of the conventional cell. After ≡ comes the shortest equivalent one.", "The remaining notes are on the crystal's structure and ground state.", "Without a U, the gap in r²SCAN+rVV10 of a compound with moments on an open d shell can be several times too narrow.", "r²SCAN+rVV10 can choose the wrong magnetic order, or give one to a crystal that really has none."], "caution": "Some of these results are doubtful; see the notes after them.", "structure": {"cell": {"a": 7.214, "b": 12.503, "c": 7.204, "beta": 109.49}, "sites": [["Sr", "2a", 0, 0, 0], ["Sr", "4g", 0, 0.3324, 0], ["Sr", "4h", 0, 0.1664, 0.5], ["Mn", "2d", 0, 0.5, 0.5], ["S", "4i", 0.2661, 0, 0.7366], ["S", "8j", 0.2378, 0.3421, 0.7396]], "relaxed_in": "r²SCAN+rVV10", "starting_structure": "a calculated one from the Alexandria database"}, "values": {"conductivity_W_per_m_K": null}, "ground_state": {"method": "r²SCAN+rVV10", "program": "dft", "energy_above_hull_meV_per_atom": 72, "magnetic_order": "antiferromagnetic"}, "notes_on_the_results": {"notes": ["The conductivity isn't settled, since at 600 K the calculated widths of its phonons are on average 34.0% of their frequencies, counting none as over 100%, and we trust this perturbation theory only up to 8%. The fitted force constants give no imaginary phonon.", "The solution itself came to 0.47 W/(m K), as a mean over directions. That and the figures below may be far off, and count as no values. In our tests, crystals that were too anharmonic mostly came out at 0.4 to 0.9 times their measured conductivities, but CuI at 4 times. The force constants were fitted to the forces in 58 randomly displaced supercells, with Born charges found by perturbation theory with PBEsol+U, on the crystal as relaxed in that, with a U of 3.9 eV on Mn.", "By direction, the solution came to 0.48 W/(m K) along a, 0.47 along b and 0.48 along c.", "The heat capacity is 1.60 MJ/(m³ K). In displacements as large as classical thermal motion's, the cubic forces are 25% of the harmonic ones. The strongest bonds set that figure, which says little of a loosely held atom. Over all the modes, most of which carry little heat, the phonons' widths are on average 34.0% of their frequencies. Four-phonon collisions make 48% of the scattering of those that carry the heat.", "Half of the heat is carried by phonons below 89 cm⁻¹, and nine tenths below 259, in a spectrum that reaches 299 and whose widest gap runs from 190 to 209. Half is carried by free paths of over 0.92 nm, in modes that hold 2.2% of the heat capacity. Half is carried by phonons that are faster than 1.8 km/s, and half by those that live longer than 0.65 ps. These medians follow whichever modes still carry the heat, so more scattering can raise them.", "By frequency, in steps of 50 cm⁻¹ from zero, the shares of the heat are 42, 18, 12, 9, 6 and 12%. By branch, counted from the lowest at each wavevector, the first 6 carry 24, 12, 8, 0, 1 and 4%, and the other 30 together 52%.", "These are the 8 modes with the largest shares of the heat on this mesh of 810 wavevectors, each with its number of equivalent wavevectors, its frequency, speed and lifetime, and their joint share: branch 1 at q = (0, 1/5, 0), ×2, 15 cm⁻¹, 2.7 km/s, 32 ps, 7.8%; branch 1 at q = (1/9, 1/5, 0), ×4, 21 cm⁻¹, 2.7 km/s, 7.5 ps, 3.0%; branch 1 at q = (1/9, 1/5, 1/9), ×4, 28 cm⁻¹, 2.5 km/s, 9.1 ps, 2.7%; branch 3 at q = (1/9, 0, 0), ×2, 27 cm⁻¹, 5.0 km/s, 2.9 ps, 2.2%; branch 2 at q = (1/9, 0, −1/9), ×2, 17 cm⁻¹, 2.7 km/s, 9.3 ps, 2.2%; branch 3 at q = (0, 0, 1/9), ×2, 27 cm⁻¹, 5.0 km/s, 2.1 ps, 1.7%; branch 1 at q = (1/9, 0, −1/9), ×2, 17 cm⁻¹, 2.6 km/s, 6.8 ps, 1.6%; branch 1 at q = (0, 1/5, 1/9), ×4, 21 cm⁻¹, 2.7 km/s, 3.7 ps, 1.4%. The modes nearest Γ also stand for the longer waves that the mesh misses, so their shares, and those of the lowest frequencies, depend on the mesh. The four-phonon rates are sampled at random, so the lifetime and share of a mode that is scattered mostly that way can be far off.", "It would be 69% higher without four-phonon scattering, the same with one isotope of each element, and the same by relaxation times. Tunnelling between modes gives 60% of it, or 0.28 W/(m K), which is left out of the shares of the heat above. Our own correction for the longest sound waves, which phono3py's mesh samples poorly, gives 5% of the conductivity. In grains of 100 nm, whose walls scatter every phonon, it is 0.46 W/(m K), or 98% as much. That includes 0.28 W/(m K) of tunnelling, which was calculated again with the walls' scattering added to the modes' widths. Of the heat in those grains, tunnelling aside, half is carried below 93 cm⁻¹ and nine tenths below 262, and the lowest three branches carry 38%. With tunnelling, the conductivity within such a grain is 0.47 W/(m K) along a, 0.44 along b and 0.47 along c. Tunnelling isn't calculated again for the mean values without four-phonon scattering and with one isotope of each element, but is held at 0.28 W/(m K).", "By the fitted force constants, the lowest optical mode at Γ is 54 cm⁻¹, with 77% of its kinetic energy on Mn and 13% on S (13% on S2); and the lowest mode of the waves that double the cell, at the zone-boundary point q = (1, 0, 0) ≡ (0, 1, 0), is 45 cm⁻¹, with 77% of its kinetic energy on Mn and 16% on Sr. A mode can be low because its atoms are heavy, so these shares needn't show which atom is held most loosely.", "At 600 K its phonons are strongly damped. Heat then also shifts their frequencies, which is left out, and can change the value by a third or more.", "A separate calculation of its harmonic spectrum, by frozen waves, found no imaginary mode at its own wavevectors.", "The remaining notes are on the crystal's structure and ground state.", "The spins lie 7.2 Å or more apart and hardly couple, so they would be paramagnetic at all but the lowest temperatures."]}, "run_times": {"this_property": ["Drawing of randomly displaced supercells: 2 s on 4 vCPUs (Intel Xeon).", "r²SCAN+rVV10 single point, 62 runs (spin-polarised): from 14 s (72 atoms, 3 k-points) to 3.0 min (120 atoms, 6 k-points) on 16 vCPUs, summing to 57 min.", "PBEsol+U single point (24 atoms, 16 k-points, spin-polarised): 33 s on 4 vCPUs (Intel Xeon).", "PBEsol+U single point (24 atoms, 75 k-points, spin-polarised): 13 s on 16 vCPUs (AMD EPYC).", "PBEsol+U relaxation (24 atoms, 16 k-points, spin-polarised, 4 steps): 32 s on 16 vCPUs (Intel Xeon).", "PBEsol+U single point with band energies, 3 runs (24 atoms, 75 k-points, spin-polarised): from 12 s (bands at 10 k-points) to 38 s (bands at 53 k-points) on 16 vCPUs, summing to 84 s.", "PBEsol+U DFPT permittivity and Born charges with their ground state (24 atoms, 30 k-points, further k-points of its own for the field's response, spin-polarised): 1.9 min on 16 vCPUs (Intel Xeon).", "phono3py and FourPhonon, phonon Boltzmann transport with three-phonon scattering and randomly sampled four-phonon processes, after a fit of force constants to given forces (12 atoms, 810 three-phonon q-points): 4.8 min on 16 vCPUs (AMD EPYC).", "Together these used 18 vCPU-hours."]}}